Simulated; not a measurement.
{"material": "amorphous SiO₂/largely crystalline HfO₂ with an oxide layer of 75% Nb and 25% La", "family": "dipole layers between amorphous silica and largely crystalline hafnia", "design": {"dopant": "Nb", "codopant": "La", "share": 25}, "added_cations_1e14_per_cm2": {"La": 1.81, "Nb": 5.44}, "method": "Learned potentials made this structure. NEP89 quenched the two films, and PET-MAD relaxed them, and then, with every mass set to 25 u, melted the middle of the stack at 5000 K, held it at 3200 K for 4.5 ps, cooled it to 1400 K in 9 ps and then to 100 K, and relaxed it. r²SCAN at 500 eV (PAW, Γ point, dipole correction) then relaxed it for up to 12 steps, towards 0.12 eV/Å. Atoms tagged 0 stayed where the potentials put them, and those tagged 2 moved as one body. The undoped stacks' and crystalline oxides' values were calculated beforehand in the DFT code, with the same PAW files. A threshold shift is the vacuum step of a blank, which is the same stack with a layer of HfO₂, less this stack's.", "check_against_measurements": "This method missed its check: for six elements, differences between mean shifts were 0.32 V off, where 0.25 was allowed and predicting no change gives 0.44. That supports a large change's direction, and not its size. The other quantities are unchecked. No measured shift was compared for Nb.", "limits": "There is no silicon channel, gate metal or fixed charge, and the layer was put at the interface by hand. The potentials have no explicit long-range electrostatics. PET-MAD's energies favour large dipoles more than r²SCAN's do, so it probably exaggerates differences between layers. The slab's free faces can set its gap. The melt's height is fixed by an assumed volume for each oxide, which the added thickness mostly repeats.", "note": "This is one small glass. Its step scatters from glass to glass by 0.6 to 1.2 V, depending on the layer, so only the mean of many is a prediction. A state's shares are as the DFT code divides it among the atoms, and another division would give other shares.", "zero_of_the_shifts": "The blank only adds HfO₂ to HfO₂, which should shift nothing, yet its vacuum step lies 0.26 ± 0.05 V from that of the stack with no layer, for an unknown cause. So the zero of these shifts is unsure by about that much, and those from the blank were mostly more negative than the measured ones. This layer's mean shift is negative from the blank and positive from the stack with no layer, so the calculation doesn't show which way it moves a threshold.", "threshold_shift_of_all_cells_V": {"mean": -0.256, "standard_error": 0.071, "cells": 127, "mean_from_the_stack_with_no_layer": 0.009}, "r2SCAN": {"vacuum_step_hafnia_less_silica_eV": -1.134, "slab_gap_eV": 3.442, "highest_filled_state_shares": {"O": 0.95, "Si": 0.0, "Hf": 0.05, "La": 0.0, "Nb": 0.0}, "lowest_empty_state_shares": {"O": 0.32, "Si": 0.01, "Hf": 0.03, "La": 0.03, "Nb": 0.61}, "threshold_shift_V": 0.4, "largest_force_left_eV_per_angstrom": 0.075, "dopants": {"La": {"effective_coordination_number": 5.63, "oxygen_bond_angstrom": 2.434, "share_of_its_oxygens_on_Si": 0.27, "share_of_its_oxygens_on_Hf": 0.18}, "Nb": {"effective_coordination_number": 4.54, "oxygen_bond_angstrom": 1.91, "share_of_its_oxygens_on_Si": 0.26, "share_of_its_oxygens_on_Hf": 0.52}}, "Si_O_Si_bridges": 44, "oxygens_on_one_Si": 8, "O_O_bonds": 0}, "structure_from_the_learned_potentials": {"cell_angstrom": [10.5, 10.5, 30.0], "elements": "O O Si O O O O O O O Si O O O Si Si O O Si Si O O Si Si O O Si O Si Si O Si Si Si Si Si O Si Si O Si O Si O O O O O Si O O O O O O Si O O O O O O O Si O O Si O O O O O O Hf Hf Hf O O O Hf O O O O O Hf O O O Hf Hf Hf O O O Hf O O O O O Hf O O O O O O O Hf O O O O Hf O Hf O O Hf Hf O O O Hf O O O O O Hf O Hf Hf Hf Hf O Hf O O O Hf O Hf O O La O O O O O O O O Nb Nb O O O O O O Nb O Nb La Nb Nb O", "tags": "10100010110100101111011010000011100011111111101011110000100000100001011122112221211122111112122221211212212122121111121221112222222111121112222111111111111111111111111111", "positions_angstrom": [[8.547, 8.68, 10.233], [10.096, 2.97, 6.248], [1.217, 9.967, 11.546], [10.276, 7.886, 8.371], [8.275, 9.634, 7.727], [0.673, 5.413, 7.489], [8.305, 4.989, 10.51], [6.567, 9.819, 5.582], [1.216, 6.373, 9.913], [1.114, 0.952, 12.173], [7.968, 6.648, 6.596], [6.925, 4.292, 13.734], [10.433, 0.871, 7.792], [6.603, 4.826, 8.588], [3.644, 8.708, 13.246], [10.237, 1.318, 6.237], [9.508, 5.795, 19.376], [9.804, 4.747, 13.474], [7.866, 1.592, 11.967], [2.307, 5.601, 10.809], [8.426, 7.992, 5.741], [3.316, 2.084, 11.34], [5.894, 3.628, 12.648], [3.906, 7.888, 8.146], [3.662, 6.377, 11.117], [9.047, 0.356, 5.613], [1.273, 0.52, 8.623], [5.052, 3.951, 6.767], [8.095, 9.594, 6.114], [8.754, 8.41, 8.679], [5.875, 4.306, 11.167], [4.807, 7.478, 10.882], [3.089, 2.686, 9.838], [2.573, 0.771, 6.083], [4.541, 2.48, 7.218], [5.128, 10.182, 6.248], [2.588, 9.406, 12.214], [0.517, 4.277, 12.543], [8.787, 9.054, 11.799], [8.356, 7.984, 12.904], [6.735, 5.253, 10.171], [4.901, 8.308, 12.283], [2.336, 1.897, 12.627], [2.726, 4.243, 10.039], [1.507, 5.509, 12.214], [2.347, 10.496, 7.519], [6.358, 2.07, 12.361], [4.578, 6.407, 7.998], [9.181, 3.645, 10.203], [0.003, 3.666, 11.137], [6.212, 6.763, 10.503], [8.337, 2.297, 10.566], [7.896, 7.128, 8.166], [5.435, 1.147, 6.93], [3.135, 2.264, 6.422], [9.962, 4.317, 7.21], [8.046, 10.497, 11.944], [4.354, 2.448, 8.824], [2.32, 7.533, 7.908], [6.473, 6.124, 6.239], [8.878, 5.3, 6.486], [1.109, 0.936, 5.402], [4.27, 8.406, 9.65], [0.96, 6.769, 8.383], [9.624, 3.639, 8.656], [4.681, 8.892, 7.133], [5.628, 5.337, 7.39], [1.804, 1.943, 9.201], [3.78, 10.468, 5.324], [10.425, 9.141, 12.028], [1.588, 3.233, 13.224], [1.188, 10.026, 9.909], [5.805, 5.648, 22.666], [7.06, 2.146, 24.247], [3.409, 3.852, 19.346], [6.299, 2.054, 17.433], [8.528, 5.65, 22.852], [5.806, 2.147, 22.665], [5.768, 0.398, 24.622], [3.36, 7.171, 19.241], [5.766, 7.403, 24.622], [1.846, 7.251, 20.709], [4.695, 5.508, 18.896], [3.635, 5.232, 15.451], [0.513, 3.899, 24.614], [9.644, 7.399, 23.14], [7.276, 3.911, 20.598], [5.867, 0.176, 16.722], [6.992, 7.048, 20.129], [3.47, 0.445, 19.237], [8.377, 2.264, 20.418], [7.062, 9.145, 24.247], [7.326, 1.556, 18.971], [3.28, 2.15, 22.861], [5.808, 9.144, 22.664], [9.643, 3.899, 23.139], [0.514, 0.398, 24.614], [10.361, 4.304, 17.44], [8.53, 9.148, 22.853], [4.462, 4.015, 21.005], [3.005, 7.621, 17.106], [4.392, 7.402, 23.152], [9.83, 7.649, 21.018], [8.21, 7.397, 24.67], [2.955, 3.899, 24.674], [7.107, 4.271, 17.796], [5.767, 3.901, 24.622], [1.939, 0.378, 20.708], [8.207, 3.899, 24.666], [1.805, 9.148, 24.247], [1.886, 3.84, 20.756], [0.513, 7.399, 24.614], [2.097, 2.126, 18.864], [9.88, 3.726, 21.08], [6.002, 5.346, 20.572], [5.011, 3.042, 15.99], [0.828, 2.088, 20.582], [0.556, 5.643, 22.658], [3.073, 10.319, 17.149], [1.806, 5.646, 24.246], [7.062, 5.649, 24.247], [7.579, 2.47, 15.874], [4.58, 2.196, 18.637], [4.668, 0.109, 20.808], [9.643, 0.4, 23.141], [3.278, 9.151, 22.861], [2.954, 0.399, 24.676], [3.278, 5.65, 22.86], [0.553, 2.147, 22.659], [8.209, 0.397, 24.669], [4.394, 0.4, 23.153], [9.735, 0.651, 21.058], [8.676, 7.846, 19.316], [0.887, 9.05, 20.602], [5.896, 8.977, 20.452], [4.394, 3.901, 23.15], [8.462, 5.151, 15.653], [0.584, 2.429, 17.264], [4.838, 8.936, 18.664], [0.555, 9.144, 22.659], [8.526, 2.148, 22.853], [1.807, 2.148, 24.246], [2.952, 7.399, 24.675], [0.683, 5.501, 20.523], [2.825, 7.408, 13.81], [4.551, 7.37, 20.933], [9.546, 6.945, 14.516], [0.867, 8.342, 15.788], [7.643, 9.466, 19.751], [4.444, 3.83, 13.338], [10.212, 2.62, 15.444], [3.186, 1.535, 13.97], [8.48, 7.041, 17.39], [2.263, 3.056, 16.338], [5.641, 7.675, 16.172], [8.716, 3.292, 14.657], [1.31, 9.338, 17.286], [0.92, 5.766, 15.347], [2.133, 5.512, 18.944], [8.82, 2.168, 13.144], [10.469, 8.837, 18.714], [4.129, 9.413, 14.636], [9.971, 2.251, 19.042], [2.423, 6.675, 15.49], [0.459, 0.401, 16.988], [4.742, 9.235, 16.512], [6.019, 5.35, 15.808], [3.507, 3.164, 14.975], [8.774, 5.161, 17.686], [2.362, 9.078, 19.124]]}, "structure_after_r2SCAN": {"cell_angstrom": [10.5, 10.5, 30.0], "elements": "O O Si O O O O O O O Si O O O Si Si O O Si Si O O Si Si O O Si O Si Si O Si Si Si Si Si O Si Si O Si O Si O O O O O Si O O O O O O Si O O O O O O O Si O O Si O O O O O O Hf Hf Hf O O O Hf O O O O O Hf O O O Hf Hf Hf O O O Hf O O O O O Hf O O O O O O O Hf O O O O Hf O Hf O O Hf Hf O O O Hf O O O O O Hf O Hf Hf Hf Hf O Hf O O O Hf O Hf O O La O O O O O O O O Nb Nb O O O O O O Nb O Nb La Nb Nb O", "tags": "10100010110100101111011010000011100011111111101011110000100000100001011122112221211122111112122221211212212122121111121221112222222111121112222111111111111111111111111111", "positions_angstrom": [[8.531, 8.625, 10.23], [10.096, 2.97, 6.248], [1.189, 9.921, 11.515], [10.276, 7.886, 8.371], [8.275, 9.634, 7.727], [0.673, 5.413, 7.489], [8.288, 4.935, 10.538], [6.567, 9.819, 5.582], [1.217, 6.365, 9.908], [1.073, 0.908, 12.133], [7.968, 6.648, 6.596], [6.957, 4.174, 13.598], [10.433, 0.871, 7.792], [6.603, 4.826, 8.588], [3.632, 8.647, 13.172], [10.237, 1.318, 6.237], [9.587, 5.694, 19.178], [9.811, 4.703, 13.413], [7.83, 1.525, 11.873], [2.321, 5.587, 10.78], [8.426, 7.992, 5.741], [3.303, 2.032, 11.309], [5.882, 3.531, 12.555], [3.906, 7.888, 8.146], [3.678, 6.364, 11.06], [9.047, 0.356, 5.613], [1.273, 0.52, 8.623], [5.052, 3.951, 6.767], [8.095, 9.594, 6.114], [8.754, 8.41, 8.679], [5.826, 4.256, 11.101], [4.829, 7.462, 10.846], [3.086, 2.668, 9.824], [2.573, 0.771, 6.083], [4.541, 2.48, 7.218], [5.128, 10.182, 6.248], [2.564, 9.36, 12.167], [0.534, 4.25, 12.494], [8.766, 9.005, 11.786], [8.326, 7.957, 12.904], [6.73, 5.22, 10.169], [4.92, 8.295, 12.238], [2.302, 1.842, 12.575], [2.728, 4.224, 10.023], [1.529, 5.475, 12.184], [2.347, 10.496, 7.519], [6.312, 1.977, 12.236], [4.578, 6.407, 7.998], [9.172, 3.606, 10.192], [0.007, 3.618, 11.105], [6.235, 6.737, 10.504], [8.331, 2.242, 10.492], [7.896, 7.128, 8.166], [5.435, 1.147, 6.93], [3.135, 2.264, 6.422], [9.962, 4.317, 7.21], [8.01, 10.437, 11.887], [4.354, 2.448, 8.824], [2.32, 7.533, 7.908], [6.473, 6.124, 6.239], [8.878, 5.3, 6.486], [1.109, 0.936, 5.402], [4.296, 8.411, 9.636], [0.96, 6.769, 8.383], [9.624, 3.639, 8.656], [4.681, 8.892, 7.133], [5.628, 5.337, 7.39], [1.794, 1.943, 9.188], [3.78, 10.468, 5.324], [10.402, 9.097, 12.006], [1.599, 3.198, 13.165], [1.172, 9.999, 9.881], [5.918, 5.474, 22.454], [7.173, 1.972, 24.035], [3.463, 3.712, 19.122], [6.343, 1.902, 17.26], [8.641, 5.476, 22.641], [5.919, 1.973, 22.453], [5.881, 0.223, 24.41], [3.424, 7.015, 19.048], [5.879, 7.229, 24.41], [1.931, 7.1, 20.512], [4.725, 5.363, 18.67], [3.614, 5.116, 15.34], [0.626, 3.725, 24.402], [9.757, 7.224, 22.928], [7.38, 3.759, 20.405], [5.975, 0.035, 16.551], [7.073, 6.889, 19.834], [3.554, 0.316, 19.08], [8.463, 2.099, 20.233], [7.175, 8.971, 24.035], [7.415, 1.436, 18.766], [3.393, 1.975, 22.65], [5.921, 8.97, 22.452], [9.756, 3.724, 22.927], [0.627, 0.224, 24.403], [10.252, 4.092, 17.255], [8.643, 8.974, 22.642], [4.552, 3.866, 20.77], [3.066, 7.519, 16.939], [4.505, 7.227, 22.94], [9.92, 7.512, 20.811], [8.322, 7.223, 24.458], [3.068, 3.725, 24.462], [7.067, 4.258, 17.684], [5.88, 3.727, 24.41], [2.055, 0.23, 20.555], [8.32, 3.724, 24.454], [1.918, 8.973, 24.035], [1.965, 3.699, 20.537], [0.626, 7.224, 24.403], [2.165, 1.947, 18.69], [9.97, 3.559, 20.86], [6.089, 5.182, 20.324], [5.031, 2.903, 15.864], [0.922, 1.93, 20.384], [0.669, 5.468, 22.446], [3.169, 10.214, 17.013], [1.919, 5.472, 24.034], [7.174, 5.474, 24.035], [7.637, 2.446, 15.776], [4.649, 2.053, 18.464], [4.783, -0.052, 20.617], [9.756, 0.225, 22.929], [3.391, 8.977, 22.65], [3.067, 0.225, 24.465], [3.391, 5.476, 22.648], [0.666, 1.972, 22.448], [8.322, 0.223, 24.457], [4.507, 0.225, 22.941], [9.857, 0.463, 20.855], [8.776, 7.759, 19.126], [0.987, 8.923, 20.412], [5.979, 8.802, 20.257], [4.507, 3.727, 22.938], [8.436, 5.071, 15.523], [0.616, 2.28, 17.092], [4.925, 8.766, 18.473], [0.668, 8.97, 22.448], [8.639, 1.974, 22.641], [1.92, 1.974, 24.034], [3.065, 7.225, 24.463], [0.762, 5.36, 20.306], [2.857, 7.299, 13.671], [4.652, 7.186, 20.727], [9.504, 6.963, 14.546], [0.95, 8.231, 15.621], [7.728, 9.349, 19.616], [4.456, 3.736, 13.289], [10.297, 2.475, 15.242], [3.127, 1.448, 13.92], [8.633, 6.99, 17.178], [2.321, 3.03, 16.341], [5.711, 7.55, 15.961], [8.788, 3.232, 14.542], [1.417, 9.233, 17.12], [0.903, 5.68, 15.249], [2.162, 5.377, 18.72], [8.783, 2.099, 13.046], [10.558, 8.757, 18.525], [4.101, 9.337, 14.562], [10.052, 2.055, 18.857], [2.417, 6.575, 15.345], [0.547, 0.269, 16.755], [4.833, 9.096, 16.378], [6.015, 5.198, 15.623], [3.498, 3.067, 14.907], [8.762, 5.077, 17.538], [2.454, 8.948, 18.953]]}, "run_times": ["melt and quench of 2 cells with the learned potential PET-MAD, 64 runs (170 atoms): 2,543 to 5,488 s each on 4 vCPUs (AMD EPYC, Intel Xeon).", "r²SCAN relaxation, 128 runs (170 atoms): 110 to 845 s each on 16 vCPUs (AMD EPYC, Intel Xeon).", "HSE06 single point, 4 runs (170 atoms): 463 to 545 s each on 16 vCPUs (AMD EPYC)."]}